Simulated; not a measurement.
{"formula": "Ag6CdF12", "space_group": "R-3", "property": "magnetocrystalline anisotropy and orbital moments", "method": {"name": "r²SCAN with spin–orbit coupling, by second variation with a local stand-in for r²SCAN's exchange–correlation kernel in the spins' response", "program": "dft", "known_error": "On 20 ferromagnetic metals in our tests, given their measured structures and orders, it had the measured easy direction for 15 and the anisotropy constant within a factor of two for 10, but another order can reverse its sign."}, "notes": ["These values belong to the calculated collinear order, which may well not be the real one, and another order would have others.", "The finest k-mesh has 1,280 points, with 157 empty bands and a smearing of 0.1 eV.", "An element's sites are numbered as they come in the structure.", "The remaining notes are on the crystal's structure and ground state.", "Without a U, r²SCAN can turn an insulating oxide or halide with moments into a metal.", "r²SCAN can give a metal moments that are too large, or that the real one lacks, and can choose the wrong order."], "values": {"anisotropy_constant_MJ_per_m3": null}, "structure": {"cell": {"a": 10.113, "c": 9.566}, "sites": [["Ag", "18f", 0.0391, 0.2593, 0.6539], ["Cd", "3a", 0, 0, 0], ["F", "18f", 0.0146, 0.1901, 0.8753], ["F", "18f", 0.0094, 0.2171, 0.3898]], "relaxed_in": "r²SCAN", "starting_structure": "a calculated one from the Alexandria database"}, "ground_state": {"method": "r²SCAN", "program": "dft", "energy_above_hull_meV_per_atom": 38, "magnetic_order": "ferromagnetic"}, "notes_on_the_results": {"notes": ["None of the figures below is given as a value, since it is an oxide or a halide that comes out as a metal, which is often false and then spoils the anisotropy.", "Spin–orbit coupling is added to the collinear state by second variation. In r²SCAN the spin moments within atomic spheres are Ag 0.41, F1 0.09, F2 0.16 μB. The net spin moment gives μ₀M = 0.17 T.", "The easy axis comes out as c. Spins at right angles to it, along a, cost 0.197 meV per magnetic atom more, so K = 0.67 MJ/m³, to within about 0.53 from the k-points and their smearing.", "Orbital moments within atomic spheres, in second variation, with the spins along c and then along a, and positive where parallel to the atom's spin: Ag 0.104 and 0.086; Cd 0.002 and 0.002; F1 −0.001 and −0.004; F2 −0.012 and −0.005 μB."]}, "run_times": {"this_property": ["r²SCAN single point with force-theorem magnetic anisotropy, 2 runs (19 atoms, 160 k-points, spin-polarised): 34 s and 4.5 min (1,280-point k-mesh for the non-self-consistent bands) on 16 vCPUs (AMD EPYC).", "pymatgen, Ewald sums of magnetic dipoles: 2 s on 4 vCPUs (AMD EPYC).", "Together these used 81 vCPU-minutes."]}}